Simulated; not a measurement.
{"formula": "Na3CeY2S6", "space_group": "C2/m", "property": "refractive index and optical absorption", "method": {"name": "r²SCAN by independent particles, moved to HSE06's gap, without excitons, local fields, phonons or spin–orbit coupling", "program": "dft", "known_error": "We have no test on magnets, and in our tests on 54 other crystals with direct gaps over 1.2 eV, it missed the refractive index measured below the gap by 3% on average."}, "notes": ["Spin–orbit coupling, which is left out, splits a partly filled f shell, and may change the gap and this spectrum markedly.", "The onsets share the error of HSE06's gap. We have no test on such magnets, and in our tests on 44 magnetic insulators of 3d metals HSE06 missed the measured gap by 0.7 eV on average.", "Coordinates of k are in the reciprocal axes of the conventional cell.", "The remaining notes are on the crystal's structure and ground state.", "r²SCAN leaves the 4f electron of trivalent Ce at the Fermi level, which can make an insulator a metal. A partly filled 4f shell has several states in r²SCAN, and a calculation can end in one that is up to 0.1 eV per atom above the lowest.", "Beside the open 4f shell of trivalent Ce, Eu or Yb, the gap in r²SCAN usually opens at the 4f levels, and was 4 to 8 times too narrow in our tests on five oxides.", "r²SCAN can choose the wrong magnetic order, or give one to a crystal that really has none."], "caution": "Some of these results are doubtful; see the notes after them.", "structure": {"cell": {"a": 6.999, "b": 12.124, "c": 7.022, "beta": 109.44}, "sites": [["Na", "2a", 0, 0, 0], ["Na", "4g", 0, 0.3338, 0], ["Ce", "2d", 0, 0.5, 0.5], ["Y", "4h", 0, 0.1668, 0.5], ["S", "4i", 0.2341, 0, 0.7312], ["S", "8j", 0.2483, 0.3285, 0.7301]], "relaxed_in": "r²SCAN", "starting_structure": "a calculated one from the Alexandria database"}, "values": {"refractive_index_at_long_wavelengths": 2.05, "electronic_permittivity": 4.2, "refractive_index_at_589_nm": 2.11, "refractive_index_at_589_nm_by_polarisation": {"perpendicular to the ab plane": 2.03, "along a": 2.14, "along b": 2.14}, "birefringence_at_long_wavelengths": 0.094, "birefringence_at_589_nm": 0.108, "abbe_number": 25, "onset_of_direct_absorption_at_1_per_μm_eV": 3.06, "onset_above_band_gap_eV": 0.15, "onset_of_direct_absorption_at_10_per_μm_eV": 5.54, "direct_absorption_at_589_nm_per_μm": 0, "efficiency_of_an_ideal_solar_cell_0.5_μm_thick_by_direct_absorption_percent": 3.1}, "ground_state": {"method": "r²SCAN", "program": "dft", "energy_above_hull_meV_per_atom": 4, "magnetic_order": "ferromagnetic", "kind_of_order_is_decided_in_this_method": false}, "notes_on_the_results": {"notes": ["Every transition is moved up by 2.11 eV, which makes the least direct gap 2.91 eV, as in HSE06. That is also its band gap.", "The transition across r²SCAN's least direct gap, at the zone-boundary point k = (0, 1, 0), is weak: its Kane energy 2|p|²/m is 0.02 eV, as a mean over polarisations. The first transition at that point whose mean Kane energy is 1 eV or more lies 2.65 eV higher.", "Some polarisation reaches 1 per μm at 3.01 eV, but from 4.07 to 5.27 eV none does, and only at 5.35 eV do they all. The first polarisation lies along b and the last at 32° from c, 90° apart. In between, the strongest absorption falls back to 0.25 per μm, at 4.45 eV.", "Up to 10 eV, the mean ε₂, smoothed by 0.1 eV, has peaks of 0.21 at 3.2 eV, 7.0 at 6.2 eV and 9.0 at 8.7 eV.", "Sunlight (AM1.5G) offers 2.4 mA/cm² above the band gap of 2.91 eV, of which a film 500 nm thick on a mirror, with no reflection at its front, absorbs 1.3. With only the radiative loss of a perfect absorber with that gap, a film's efficiency would be 3.1%. That is as uncertain as the absorption near the edge.", "The shift exceeds the gap that it corrects, so the strength of the absorption near the edge is uncertain. Where that absorption is strong, the index is uncertain too, even at long wavelengths. In a magnet one shift for all transitions is crude, and those within an ion's own shell, which colour many such crystals, are missing. r²SCAN misplaces the f levels of Ce, so the transitions from or to them are unreliable.", "A weaker band lies below the main absorption, and the onset at 1 per μm may be either's.", "The remaining notes are on the crystal's structure and ground state.", "The magnetic order is undecided, since the lowest states are too close to rank with confidence."]}, "run_times": {"this_property": ["HSE06 single point with band energies (12 atoms, 3×3×3 k-mesh, bands at 5 k-points, spin-polarised): 2.9 min on 16 vCPUs (Intel Xeon).", "r²SCAN single point with independent-particle optics, 2 runs (12 atoms, 160 k-points, spin-polarised): 56 s (1 k-point for the optics, 40 empty bands) and 8.4 min (75 empty bands, k·p interpolation between the k-points) on 16 vCPUs (Intel Xeon).", "Together these used 3.3 vCPU-hours."]}}